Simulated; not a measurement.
{"formula": "CsTlSc2S4", "space_group": "P-6m2", "property": "refractive index and optical absorption", "method": {"name": "r²SCAN by independent particles, moved to HSE06's gap, without excitons, local fields, phonons or spin–orbit coupling", "program": "dft", "known_error": "In our tests on 54 crystals with direct gaps over 1.2 eV, it missed the refractive index measured below the gap by 3% on average, while Abbe numbers were about a quarter too high, and absorption near the edge was often only half the measured."}, "notes": ["If p, d or f levels of Tl form a band edge, spin–orbit coupling mixes them, which can brighten a weak or forbidden transition, though not one that parity forbids.", "The onsets share the error of HSE06's gap. In our tests on 150 semiconductors to which it gave 1 to 4 eV, HSE06 missed the measured gap by 0.3 eV on average, and was up to about 1 eV too narrow in ionic ones.", "The remaining notes are on the crystal's structure and ground state.", "The gap in r²SCAN is typically 20 to 30% too narrow, by our tests."], "caution": "Some of these results are doubtful; see the notes after them.", "values": {"refractive_index_at_long_wavelengths": 2.5, "electronic_permittivity": 6.26, "refractive_index_at_589_nm": 2.68, "refractive_index_at_589_nm_by_polarisation": {"across c": 2.68, "along c": 2.69}, "birefringence_at_long_wavelengths": 0.006, "birefringence_at_589_nm": 0.002, "abbe_number": null, "onset_of_direct_absorption_at_1_per_μm_eV": 3.17, "onset_above_band_gap_eV": 1.07, "onset_of_direct_absorption_at_10_per_μm_eV": 3.51, "direct_absorption_at_589_nm_per_μm": 0, "efficiency_of_an_ideal_solar_cell_0.5_μm_thick_by_direct_absorption_percent": 2.0}, "structure": {"cell": {"a": 3.834, "c": 15.414}, "sites": [["Cs", "1a", 0, 0, 0], ["Tl", "1d", "1/3", "2/3", 0.5], ["Sc", "2i", "2/3", "1/3", 0.2594], ["S", "2g", 0, 0, 0.3498], ["S", "2h", "1/3", "2/3", 0.1687]], "relaxed_in": "r²SCAN", "starting_structure": "a calculated one from the Open Quantum Materials Database"}, "ground_state": {"method": "r²SCAN", "program": "dft", "energy_above_hull_meV_per_atom": 8, "magnetic_order": "none"}, "notes_on_the_results": {"notes": ["Every transition is moved up by 0.64 eV, which makes the least direct gap 3.00 eV, as in HSE06. The band gap in HSE06 is 2.10 eV, and without phonons nothing is absorbed between the two.", "The transition across r²SCAN's least direct gap, at A, is weak: its Kane energy 2|p|²/m is 0.07 eV, as a mean over polarisations (0.10 across c and 0.00 along c). That is summed over the 4 transitions within about 0.03 eV of the lowest. The first transition at that point whose mean Kane energy is 1 eV or more lies 0.16 eV higher.", "The polarisations' onsets lie close together: their spread, from where one reaches 1 per μm to where all do, is 0.04 eV.", "Up to 10 eV, the mean ε₂, smoothed by 0.1 eV, has peaks of 9.3 at 5.1 eV and 10 at 5.9 eV.", "The mean index rises by 0.1635 from 656 to 486 nm, for an Abbe number of 10.3, which doesn't count, since with phonons the crystal would absorb some of that light across its indirect gap.", "Sunlight (AM1.5G) offers 12.5 mA/cm² above the band gap of 2.10 eV, of which a film 500 nm thick on a mirror, with no reflection at its front, absorbs 1.3 by direct transitions. With only the radiative loss of a perfect absorber with that gap, a film's efficiency would be 2.0%. With so indirect a gap a real film also absorbs with a phonon's help, as silicon does, and could be far more efficient.", "Spin–orbit coupling, which is left out, narrows the band gap by 0.13 eV, but hardly changes the least direct one."]}, "run_times": {"this_property": ["HSE06 single point with band energies (8 atoms, 72 k-points, bands at 1 k-point): 21 s on 16 vCPUs (Intel Xeon).", "r²SCAN single point with independent-particle optics (8 atoms, 128 k-points, 81 bands, k·p interpolation between the k-points): 29 s on 4 vCPUs (AMD EPYC).", "r²SCAN single point with independent-particle optics (8 atoms, 128 k-points, 1 k-point for the optics, 25 empty bands): 8 s on 4 vCPUs (AMD EPYC).", "Together these used 8.1 vCPU-minutes."]}}